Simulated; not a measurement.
{"formula": "In7Al", "space_group": "Fm-3m", "property": "orbital make-up of the electronic states", "method": {"name": "r²SCAN, with Löwdin's projections of the states", "program": "our DFT code", "known_error": "In our tests on 61 crystals, our DFT code and VASP agreed within 0.05 eV on a centre and 1 point on a share nine times in ten, but another choice of orbitals often changes a share by 10 to 60% of itself, and typically moves a centre by 0.1 eV, or by 0.3 for an early metal's d and 0.7 for a metal's p."}, "notes": ["Our DFT code projects the states on free atoms' orbitals, made orthogonal by Löwdin's method, and our own script averages over energy, so counts and shares are approximate.", "A shell's centre is the mean energy of the middle 80% of its filled states, over all its element's atoms, and its marks are the means around their 10% and 90% points. Its count includes its share of the bonds, so a formally empty shell has one too.", "Energies are from the Fermi level, and states are counted down to −17 eV. A shell may have gaps between its marks, so its centre is a mean and needn't be a level. Weight in a distant band can pull a mark far out, and the centre too.", "Densities of states are of both spins, and are converged to about 5%, except beside narrow peaks and in dips. Those at the Fermi level are averaged over about 0.1 eV, so beside a steep edge they take in its tail.", "The rest of the states lies in shells that aren't named, such as most elements' outer s, or in no orbital, as between the atoms.", "These states are calculated without spin–orbit coupling, which would split In 5p."], "structure": {"cell": {"a": 9.294}, "sites": [["In", "4a", 0, 0, 0], ["In", "24d", 0, 0.25, 0.25], ["Al", "4b", 0.5, 0.5, 0.5]], "relaxed_in": "r²SCAN", "starting_structure": "a calculated one from the Alexandria database"}, "values": {"filled_shells": {"In 5s": {"electrons_per_atom": 1.3, "centre_eV": -4.56, "lower_mark_eV": -8.6, "upper_mark_eV": -1.0}, "In 5p": {"electrons_per_atom": 1.7, "centre_eV": -3.81, "lower_mark_eV": -8.1, "upper_mark_eV": -0.7}, "Al 3p": {"electrons_per_atom": 1.7, "centre_eV": -3.51, "lower_mark_eV": -7.9, "upper_mark_eV": -0.6}}, "states_at_the_fermi_level_per_eV_per_atom": 0.49, "mean_states_per_eV_per_atom_in_ranges_from_the_fermi_level": {"−1.5 to 0 eV": 0.43, "−0.3 to 0 eV": 0.43, "0 to 0.3 eV": 0.49, "0 to 1.5 eV": 0.47}, "shares_at_the_fermi_level_percent": {"In 5p": 56, "In 5s": 27, "Al 3p": 9, "the rest": 8}, "states_at_the_fermi_level_per_eV_per_atom_of_its_element": {"In 5s": 0.15, "In 5p": 0.32, "Al 3p": 0.36}}, "ground_state": {"method": "r²SCAN", "program": "our DFT code", "energy_above_hull_meV_per_atom": 89, "magnetic_order": "none"}, "run_times": {"this_property": ["Our DFT code, r²SCAN single point with density of states (8 atoms, 7×7×7 k-mesh, 12×12×12 k-mesh for the density of states): 19 s on 4 vCPUs (AMD EPYC)."]}}